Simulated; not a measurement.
{"formula": "Na3Ce3PuS8", "space_group": "R-3m", "property": "relaxed structure and formation energy", "method": {"name": "r²SCAN+rVV10", "program": "dft", "known_error": "On compounds of Pa to Cm in our tests, with or without rVV10, it missed over 50 measured formation enthalpies by 0.07 to 0.08 eV per atom and 147 volumes by 2.2% on average."}, "notes": ["A learned potential took the relaxation's first steps, and DFT finished it. No distortion of lower symmetry was looked for, except any that an order of spins or orbitals brings, so the crystal may be unstable against one.", "The hull is built from a list of measured and predicted phases of these elements, in the same method. Most of those were relaxed by a learned potential and then loosely by DFT, which in a few left the potential's cell as it was.", "In our tests the cohesive energies of Th to Cm missed by up to 1 eV per atom.", "The density takes Pu's mass number as 244.", "The states at the Fermi level are averaged over about 0.1 eV.", "A label such as S1 counts that element's sites, in the structure's order.", "The formation energy is relative to bcc Na, fcc Ce, distorted δ-Pu (not its usual form, antiferromagnetic in r²SCAN+rVV10, unlike the real metal) and orthorhombic S₈.", "Our list of phases has no other structure of this formula, so none was compared.", "r²SCAN leaves the 4f electron of trivalent Ce at the Fermi level, which can make an insulator a metal. A partly filled 4f shell has several states in r²SCAN, and a calculation can end in one that is up to 0.1 eV per atom above the lowest.", "A partly filled 5f shell has several states in r²SCAN, and a calculation can end in one that is up to 0.1 eV per atom above the lowest, with another gap and another ranking of the magnetic orders.", "The moments on plutonium are the spins alone, without the orbital moment, which opposes the spin and is usually as large or larger. The real moments on plutonium, and their order, may be quite different, or they may vanish. With five 5f electrons plutonium's real moment is about 1 μB at most, and with six it is zero, so a larger spin here doesn't mean a larger real moment.", "Plutonium has no stable isotope, so this crystal is radioactive.", "r²SCAN+rVV10 can give a metal moments that are too large, or that the real one lacks, and can choose the wrong order.", "The moment on Ce is the spin alone, without the orbital moment, which opposes the spin and is usually larger."], "caution": "Some of these results are doubtful; see the notes after them.", "values": {"formation_energy_eV_per_atom": -2.012, "energy_above_hull_meV_per_atom": 29, "cohesive_energy_eV_per_atom": 5.0, "band_gap_eV": 0.0, "states_at_fermi_level_per_eV_per_atom": 0.97, "unenhanced_sommerfeld_coefficient_mJ_per_K2_per_mol_of_atoms": 2.28, "density_g_per_cm3": 4.31, "volume_Å3_per_atom": 25.44, "magnetic_order": "ferromagnetic", "kind_of_order_is_decided_in_this_method": false, "net_moment_μB_per_formula_unit": 7.0, "dimensions_of_bonding": 3, "is_polar": false, "nearest_neighbours_Å": {"Pu–S": 2.75, "Ce–S": 2.82, "Na–S": 2.93}, "neighbours": {"Na": "6 S (2 at 2.93 and 4 at 2.94 Å) [NaS₆ octahedron, angles 86 to 94°]", "Ce": "6 S (4 at 2.82 and 2 at 2.83 Å) [CeS₆ octahedron, angles 83 to 97°]", "Pu": "6 S at 2.75 Å [PuS₆ octahedron, angles 86 to 94°]", "S1": "3 Ce at 2.83 Å and 3 Na at 2.93 Å", "S2": "1 Pu at 2.75 Å, 2 Ce at 2.82 Å and 2 Na at 2.94 Å"}, "lowest_mixture_of_other_formulas": [{"formula": "NaCeS2", "space_group": "R-3m", "share_of_atoms": 0.433, "formation_energy_eV_per_atom": -2.076, "structure_is_from": "the Materials Project"}, {"formula": "Na2CeS3", "space_group": "C2/m", "share_of_atoms": 0.25, "formation_energy_eV_per_atom": -1.79, "structure_is_by_analogy": true}, {"formula": "Ce2PuS5", "space_group": "Pnma", "share_of_atoms": 0.2, "formation_energy_eV_per_atom": -2.241, "structure_is_by_analogy": true}, {"formula": "NaPu5S8", "space_group": "I-4", "share_of_atoms": 0.117, "formation_energy_eV_per_atom": -2.11, "structure_is_by_analogy": true}], "energy_above_that_mixture_meV_per_atom": 29}, "structure": {"cell": {"a": 8.241, "c": 19.464}, "sites": [["Na", "9d", 0.5, 0, 0.5], ["Ce", "9e", 0.5, 0, 0], ["Pu", "3a", 0, 0, 0], ["S", "6c", 0, 0, 0.2542], ["S", "18h", 0.1628, 0.8372, 0.0756]], "relaxed_in": "r²SCAN+rVV10", "before_relaxation": {"source": "a calculated one from the Alexandria database", "space_group": "R-3m", "cell": {"a": 8.239, "c": 19.913}, "sites": [["Na", "9d", 0.5, 0, 0.5], ["Ce", "9e", 0.5, 0, 0], ["Pu", "3a", 0, 0, 0], ["S", "6c", 0, 0, 0.2558], ["S", "18h", 0.164, 0.836, 0.0732]]}}, "notes_on_the_results": {"notes": ["Through its 6 S, Na shares edges with 4 Na, 4 Ce and 2 Pu, and corners with 6 Ce. Through its 6 S, Ce shares edges with 4 Na, 4 Ce and 2 Pu, and corners with 6 Na. Through its 6 S, Pu shares edges with 6 Na and 6 Ce.", "The magnetic order is undecided, since the lowest states are too close to rank with confidence.", "Any gap is under 0.05 eV. Its Fermi level lies less than 0.1 eV below a gap of about 0.4 eV, with 1 hole between them for every 15 atoms. r²SCAN puts the filled 5f levels of plutonium too high and the empty ones too low, which can close a gap, and then makes its magnetic order unreliable.", "Its bands and formation energy have no values with spin–orbit coupling, since the run with it ended with other moments than the run without, which may or may not be the coupling's doing. Those runs have no gap, with the coupling or without it."]}, "run_times": {"relaxation_and_ground_state": ["The learned potential PET-OMat, first guess at the structure, which DFT may not use (15 atoms): 15 s on 4 vCPUs (Intel Xeon).", "r²SCAN+rVV10 single point, 2 runs (15 atoms, spin-polarised): 3.4 min (3×3×3 k-mesh) and 3.9 min (4×4×4 k-mesh, light settings) on 4 vCPUs (Intel Xeon).", "r²SCAN+rVV10 single point, 20 runs (spin-polarised): from 29 s (15 atoms, 128 k-points, light settings) to 15 min (30 atoms, 64 k-points, light settings) on 16 vCPUs, summing to 71 min.", "r²SCAN+rVV10 relaxation, 7 runs (spin-polarised): from 71 s (15 atoms, 6×6×6 k-mesh, 2 steps) to 15 min (15 atoms, 120 k-points, 10 steps) on 16 vCPUs, summing to 49 min.", "r²SCAN+rVV10 relaxation, 2 runs (30 atoms, spin-polarised): 42 min (64 k-points, 5 steps) and 47 min (108 k-points, 4 steps) on 32 vCPUs.", "r²SCAN+rVV10 relaxation, with its SCF unconverged, 2 runs (30 atoms, spin-polarised): 12 min (64 k-points) and 16 min (108 k-points) on 16 vCPUs.", "r²SCAN+rVV10 single point, with its SCF unconverged (30 atoms, 64 k-points, spin-polarised, light settings): 3.2 min on 16 vCPUs (Intel Xeon).", "r²SCAN+rVV10 single point with band energies, 2 runs (15 atoms, 6×6×6 k-mesh, spin-polarised): 2.6 min (bands at 57 k-points) and 2.8 min (bands at 150 k-points) on 16 vCPUs (AMD EPYC).", "r²SCAN+rVV10 single point with density of states (15 atoms, 60 k-points, 480-point k-mesh for the density of states, spin-polarised): 3.0 min on 16 vCPUs (Intel Xeon).", "r²SCAN+rVV10+SOC single point with density of states, with its SCF unconverged (15 atoms, 60 k-points, 480-point k-mesh for the density of states): 42 min on 16 vCPUs (AMD EPYC).", "r²SCAN+rVV10+SOC single point with density of states (15 atoms, 60 k-points, 480-point k-mesh for the density of states): 2.0 h on 32 vCPUs (Intel Xeon).", "Together these used 165 vCPU-hours."]}}